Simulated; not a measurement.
{"material": "amorphous Hf₅₅Ba₃₉La₆ oxide", "nominal_atomic_percent": {"Ba": 15.12, "Hf": 21.32, "La": 2.33, "O": 61.24}, "how_its_cells_were_made": "The learned potential PET-MAD-S 1.6 cooled 6 melts of about 99 atoms (starting temperature 4400 to 4500 K) at 98 to 99 K/ps, with its pressure corrected to DFT's, to 45% of their starting temperature, and then to 300 K in a few ps. VASP, in r²SCAN+rVV10 without spin, then relaxed each glass's atoms and volume at 0 K. Springs kept the hot anions from pairing. So fast a quench leaves more disorder than a real glass has, and the composition may really crystallise or unmix.", "cell": "Number 6 of 6. One cell's values scatter about the glass's.", "atoms_in_the_cell": {"Ba": 15, "Hf": 22, "La": 2, "O": 62}, "structure": {"method": "A learned potential's quench, last relaxed in r²SCAN+rVV10 by our DFT code.", "cubic_cell_side_angstrom": 11.802, "positions_angstrom": {"Ba": [[0.13, 9.81, 2.3], [6.13, 3.35, 2.68], [8.91, 10.31, 7.02], [7.36, 1.3, 8.65], [9.41, 6.23, 2.51], [0.15, 8.28, 5.95], [9.16, 5.56, 8.38], [3.5, 6.74, 6.43], [3.2, 2.7, 7.75], [5.64, 0.38, 0.47], [4.3, 10.44, 7.65], [9.09, 0.31, 3.35], [1.99, 6.3, 1.97], [10.17, 7.85, 11.0], [2.77, 1.97, 3.58]], "Hf": [[3.06, 3.53, 0.09], [10.84, 3.06, 2.71], [8.51, 3.4, 11.41], [1.6, 9.08, 10.73], [5.69, 4.37, 9.95], [6.07, 10.55, 3.74], [0.45, 11.21, 8.69], [7.82, 9.26, 1.22], [1.2, 5.53, 9.19], [5.83, 7.26, 3.61], [5.85, 1.13, 5.49], [11.47, 4.18, 11.59], [11.33, 2.31, 8.51], [6.03, 6.2, 0.6], [3.9, 6.91, 9.9], [3.89, 9.26, 1.22], [0.51, 4.76, 5.67], [11.75, 0.19, 5.43], [3.11, 10.01, 4.35], [1.51, 0.68, 0.03], [6.32, 4.28, 6.1], [9.32, 3.13, 5.52]], "La": [[6.91, 8.76, 9.76], [9.93, 0.24, 11.16]], "O": [[10.26, 3.01, 10.18], [8.92, 2.91, 3.49], [3.26, 1.48, 0.68], [7.53, 7.45, 0.29], [7.18, 8.65, 3.27], [11.8, 1.66, 3.7], [8.53, 10.12, 11.36], [5.63, 4.36, 7.88], [0.63, 8.12, 0.34], [4.3, 5.36, 11.45], [9.53, 5.06, 0.17], [7.86, 1.48, 11.37], [10.2, 0.51, 8.81], [0.55, 5.97, 7.3], [4.74, 7.33, 1.91], [7.28, 10.97, 2.14], [2.03, 3.63, 5.6], [11.57, 9.98, 10.15], [11.23, 5.64, 10.06], [11.69, 0.08, 0.94], [5.71, 9.54, 0.35], [8.24, 4.86, 5.98], [2.44, 10.52, 0.27], [2.2, 10.46, 9.17], [6.68, 4.26, 0.19], [4.38, 10.69, 2.56], [3.54, 3.97, 1.92], [3.37, 8.12, 11.42], [0.74, 1.1, 7.29], [4.46, 11.39, 5.11], [10.72, 10.56, 4.53], [9.98, 1.22, 5.75], [6.82, 5.84, 2.48], [10.04, 2.54, 0.94], [5.6, 5.91, 5.1], [8.76, 8.1, 8.58], [11.64, 4.68, 1.8], [9.63, 8.68, 1.8], [5.95, 0.98, 3.42], [5.05, 3.02, 5.13], [6.03, 6.4, 10.18], [11.6, 10.5, 6.96], [5.17, 1.09, 7.36], [2.53, 8.82, 2.78], [4.72, 8.05, 8.55], [10.76, 4.29, 4.44], [1.62, 4.98, 11.29], [1.07, 2.68, 0.34], [10.65, 3.59, 7.07], [1.03, 3.52, 8.96], [4.42, 2.91, 10.38], [7.2, 11.29, 5.25], [1.65, 11.38, 4.41], [6.81, 10.63, 8.59], [4.92, 8.82, 4.54], [2.51, 9.02, 5.94], [0.67, 0.97, 10.05], [1.87, 7.5, 9.43], [1.08, 6.27, 4.56], [3.29, 5.34, 8.82], [7.61, 3.78, 9.61], [7.43, 2.41, 6.1]]}}, "density": {"method": "The volume that VASP's r²SCAN+rVV10 gave after the learned potential's quench.", "known_error": "It was 4% from the measured density (root mean square) in 45 oxide glasses and dense films.", "g_per_cm3": 7.33}, "thermal_conductivity": {"method": "Calculated by the harmonic theory of Allen and Feldman, in r²SCAN+rVV10 without spin, by our plane-wave PAW DFT code. That relaxed the cell's atoms again at its volume, to 0.003 eV/Å, and found its force constants by perturbation theory, at 500 eV and Γ. They were interpolated to 4×4×4 wavevectors, with the long-ranged forces of the Born charges. A mode's diffusivity sums its couplings to the others by the heat flux, and we gave that sum's delta function a Gaussian's standard deviation of 0.89 meV, which is four spacings of the lower half of the modes. The modes have Bose–Einstein statistics, and the structure is frozen at every temperature. Anharmonicity, the long free paths of sound waves, any electrons' heat and a film's interfaces are left out.", "known_error": "It usually reads low, and it failed its check on films. For about 55 bulk oxide glasses at room temperature, it gave a median 0.8 of the measured value, and 0.65 to 1.1 for eight in ten. About a quarter of those were measured as diffusivities, which we multiplied by our own heat capacities. For 19 oxide and nitride films the median was 0.8 too, but that range was 0.5 to 1.6, and it predicted the changes between one laboratory's films no better than assuming none. In–Zn and In–Ga–Zn oxides read 0.45 to 0.75, and no oxide of Hf or Zr could be checked. Other temperatures are nearly unchecked, and the cold values can be much lower still, as Si₃N₄'s was at 100 K.", "at_300_k_w_per_m_k": 0.588, "along_x_y_and_z_at_300_k_w_per_m_k": [0.584, 0.606, 0.576], "by_temperature_w_per_m_k": {"100 K": 0.329, "150 K": 0.429, "200 K": 0.502, "250 K": 0.553, "300 K": 0.588, "400 K": 0.632, "500 K": 0.655, "600 K": 0.669}}, "dielectric_response": {"method": "Perturbation theory in r²SCAN+rVV10 by our DFT code, on a shifted 2×2×2 mesh, with the ions' part from the harmonic modes at Γ. One soft mode can dominate that part in a cell.", "known_error": "These weren't themselves checked against measurements. In 356 oxide cells both constants were a median 2% above those of a method in VASP, whose static constant erred by about 25% against measured oxides. That one was 1.6 to 1.8 times too high for five of nine films with much La or Zr, and only 0.4 to 0.6 of the four highest measured constants, those of Nb₂O₅, SrTa₂O₆, LaLuO₃ and a bismuth borate.", "electronic_dielectric_constant": 3.79, "static_dielectric_constant": 15.8, "mean_born_charges_e": {"Ba": 2.76, "Hf": 4.54, "La": 3.92, "O": -2.41}}, "run_times": ["r²SCAN+rVV10 relaxation, perturbation theory with a field and Allen–Feldman sums in our DFT code (101 atoms): 1,049 s on 16 vCPUs (AMD EPYC)."]}